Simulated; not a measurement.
{"formula": "CsPCl6", "space_group": "R-3m", "property": "refractive index and optical absorption", "method": {"name": "r²SCAN+rVV10 by independent particles, moved to HSE06's gap, without excitons, local fields, phonons or spin–orbit coupling", "program": "dft", "known_error": "In our tests on 54 crystals with direct gaps over 1.2 eV, it missed the refractive index measured below the gap by 3% on average, while Abbe numbers were about a quarter too high, and absorption near the edge was often only half the measured."}, "notes": ["The onsets share the error of HSE06's gap. In our tests on 150 semiconductors to which it gave 1 to 4 eV, HSE06 missed the measured gap by 0.3 eV on average, and was up to about 1 eV too narrow in ionic ones.", "Coordinates of k are in the reciprocal axes of the conventional cell.", "The remaining notes are on the crystal's structure and ground state.", "The gap of a halide in r²SCAN+rVV10 is typically 25 to 35% too narrow, by our tests."], "structure": {"cell": {"a": 6.624, "c": 17.648}, "sites": [["Cs", "3a", 0, 0, 0], ["P", "3b", 0, 0, 0.5], ["Cl", "18h", 0.1538, 0.8462, 0.4297]], "relaxed_in": "r²SCAN+rVV10", "starting_structure": "a calculated one, made by putting other elements into a structure from the Materials Project or the Crystallography Open Database and relaxing it with the learned potential PET-OMat"}, "values": {"refractive_index_at_long_wavelengths": 1.77, "electronic_permittivity": 3.14, "refractive_index_at_589_nm": 1.81, "refractive_index_at_589_nm_by_polarisation": {"across c": 1.8, "along c": 1.82}, "birefringence_at_long_wavelengths": 0.013, "birefringence_at_589_nm": 0.019, "abbe_number": 29, "onset_of_direct_absorption_at_1_per_μm_eV": 3.66, "onset_above_band_gap_eV": 0.87, "onset_of_direct_absorption_at_10_per_μm_eV": 4.01, "direct_absorption_at_589_nm_per_μm": 0, "efficiency_of_an_ideal_solar_cell_0.5_μm_thick_by_direct_absorption_percent": 0.8}, "ground_state": {"method": "r²SCAN+rVV10", "program": "dft", "energy_above_hull_meV_per_atom": 20, "magnetic_order": "none"}, "notes_on_the_results": {"notes": ["Every transition is moved up by 0.99 eV, which makes the least direct gap 2.86 eV, as in HSE06. The band gap in HSE06 is 2.80 eV, and without phonons nothing is absorbed between the two.", "The transition across r²SCAN+rVV10's least direct gap, at the zone-boundary point k = (0, 0, 1.5), is forbidden or nearly so: its Kane energy 2|p|²/m is under 0.01 eV. No transition at that point up to 3.0 eV higher has a mean Kane energy of 1 eV.", "Direct absorption that is under 1 per μm, but can still matter in a thick piece, begins at the least direct gap of 2.86 eV.", "The polarisations' onsets lie close together: their spread, from where one reaches 1 per μm to where all do, is 0.07 eV.", "Up to 10 eV, the mean ε₂, smoothed by 0.1 eV, has peaks of 0.92 at 4.0 eV, 0.69 at 7.2 eV and 8.0 at 8.8 eV.", "Sunlight (AM1.5G) offers 3.1 mA/cm² above the band gap of 2.80 eV, of which a film 500 nm thick on a mirror, with no reflection at its front, absorbs 0.3 by direct transitions. With only the radiative loss of a perfect absorber with that gap, a film's efficiency would be 0.8%.", "The remaining notes are on the crystal's structure and ground state.", "The crystal lies 20 meV per atom above another structure of this formula, one from OQMD in space group Pa-3."]}, "run_times": {"this_property": ["HSE06 single point with band energies (8 atoms, 50 k-points, bands at 2 k-points): 14 s on 16 vCPUs (Intel Xeon).", "r²SCAN+rVV10 single point with independent-particle optics (8 atoms, 108 k-points, 69 bands, k·p interpolation between the k-points): 15 s on 4 vCPUs (AMD EPYC).", "r²SCAN+rVV10 single point with independent-particle optics (8 atoms, 108 k-points, 1 k-point for the optics, 16 empty bands): 11 s on 4 vCPUs (AMD EPYC).", "Together these used 5.5 vCPU-minutes."]}}